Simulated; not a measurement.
{"formula": "Co7Ir", "space_group": "Fm-3m", "property": "phonon-limited electrical resistivity", "method": {"name": "Harmonic phonons and their coupling to each spin's electrons by linear response in PBEsol, without spin–orbit coupling, and then the Boltzmann equation with the spins held in the ground state's order, whose result our own script scales to the converged plasma energies", "program": "dft", "known_error": "It leaves out magnons and disorder of the spins, and in our tests it gave 0.24 to 0.79 times the measured resistivities of seven magnets that are ordered at 300 K, and Fe's current a polarisation of 21%, against 77% measured in a film (arXiv:2412.20531)."}, "notes": ["Co and Ir are ordered here on sites with like surroundings, over which a real sample may mix them at random. The resistivity is the ordered model's. Scattering by disorder is left out, and can far outweigh the phonons', so the disordered alloy's may be many times higher.", "The mesh of phonons stands for a supercell 12 Å wide.", "The current is shared between the spins by Ziman's formula, as if only phonons scattered, and no collision flipped a spin.", "Magnons and disorder of the spins are left out. They add to the resistivity and mix the two spins' currents, the more so the nearer the ordering temperature is, which isn't calculated here. Spin–orbit coupling, which mixes the spins, is left out too, and may matter with Ir.", "A magnet's phonons are interpolated plainly, with no correction from the mesh for the Fermi surface, which can put λ a fifth or more off.", "These numbers are for spins that are held in order, which can itself make directions differ. If the real crystal orders only below 300 K, or not at all, then at 300 K its current isn't polarised, and any disordered moments may scatter more than the phonons do.", "It's in PBEsol since we don't run r²SCAN's linear response on magnets.", "The remaining notes are on the crystal's structure and ground state.", "r²SCAN puts the magnetic metals Cr, Fe and Co too low in energy beside many of their compounds, so one that has been made can seem unstable, most of all where that element is among its competing phases.", "The magnetic orders were compared without spin–orbit coupling, which is strong on Ir, and can change which is lowest.", "r²SCAN can give a metal moments that are too large, or that the real one lacks, and can choose the wrong order."], "caution": "Some of these results are doubtful; see the notes after them.", "values": {"resistivity_300K_microohm_cm": 14, "current_weighted_mean_free_path_300K_nm": 6.7, "currents_spin_polarisation_towards_the_majority_percent": 44, "carriers_by_spin": {"majority": {"plasma_energy_eV": 3.8, "states_at_fermi_level_per_eV_per_atom": 0.38, "electron_phonon_coupling_lambda": 0.25, "transport_electron_phonon_coupling": 0.26}, "minority": {"plasma_energy_eV": 4.6, "states_at_fermi_level_per_eV_per_atom": 1.03, "electron_phonon_coupling_lambda": 0.86, "transport_electron_phonon_coupling": 1.0}}}, "structure": {"cell": {"a": 7.168}, "sites": [["Co", "4a", 0, 0, 0], ["Co", "24d", 0, 0.25, 0.25], ["Ir", "4b", 0.5, 0.5, 0.5]], "relaxed_in": "r²SCAN", "starting_structure": "a calculated one from the Alexandria database"}, "ground_state": {"method": "r²SCAN", "program": "dft", "energy_above_hull_meV_per_atom": 12, "magnetic_order": "ferromagnetic"}, "notes_on_the_results": {"notes": ["The values aren't for the structure given, but for the one to which it relaxes again in PBEsol, where its volume is 4.8% smaller. The moments within its atoms' spheres are 23% below the ground state's, and its net moment is 11.12 μB per formula unit, against the ground state's 14.24.", "Any mean free path isn't scaled to the converged plasma energies, and its convergence wasn't checked. With an eighth of the points on the mesh for the Fermi surface, the resistivity differs by 1%. For any spin that carries much of the current, the full mesh's density of states is within 3% of the converged one. The phonons' own mesh wasn't refined. At q = (0.5, 0.5, 0.5) in the reciprocal axes of the cell that is given, where a distortion would double the primitive cell, the phonons are merely interpolated, so an instability there could be missed."]}, "run_times": {"this_property": ["PBEsol single point, 2 runs (8 atoms, spin-polarised): 7 s (5×5×5 k-mesh) and 9 s (1,024 k-points) on 4 vCPUs (AMD EPYC).", "PBEsol relaxation (8 atoms, 432 k-points, spin-polarised, 5 steps): 11 s on 4 vCPUs (AMD EPYC).", "PBEsol DFPT electron–phonon coupling with its ground state and Boltzmann resistivity (8 atoms, 432 k-points, 16-point q-mesh, 8,192-point fine k- and q-mesh, spin-polarised): 20 min on 60 vCPUs (Intel Xeon).", "Together these used 20 vCPU-hours."]}}